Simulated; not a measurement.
{"formula": "CaTa2O6", "space_group": "Pnma", "property": "barrier to an ion's migration", "of": {"ion": "Ca", "charge": 2, "mechanism": "interstitial", "path": "the easiest"}, "method": {"name": "r²SCAN in a supercell, on paths from nudged elastic bands in the learned potential PET-MAD", "program": "The DFT code, with UPET 0.3.1 and ASE 3.30 for the paths", "known_error": "For insulators' own interstitials we have compared only four barriers with measurements, and plain r²SCAN was 0.2 to 0.4 eV too low for F in three fluorites, and 0.06 for Ag in AgBr; the highest of those barriers is about 1.0 eV."}, "notes": ["The barrier is the least energy, above the lowest form of one isolated interstitial, at which the hops that were found join into an endless path. The energy to make the interstitial, its binding to other defects, and zero-point motion are left out.", "The supercell has 72 atoms and repeats every 9.2 Å, with the crystal's lattice held. The interstitial is made by adding Ca²⁺, against a uniform background charge, so no polaron goes with it.", "The potential's own figures, the hops' lengths and the size corrections come from structures that the learned potential PET-MAD relaxed and DFT didn't. The potential was trained on r²SCAN, and has no notion of charge.", "Each energy has its own size correction, for the strain between the defect and its periodic copies, which the potential finds in a cell of 288 atoms.", "The search follows a limited number of forms and hops, and can miss a lower path.", "Fixed settings of the search for hops, unless a run says otherwise: BFGS relaxes the defect's forms to 0.015 eV/Å or for 150 steps, whichever comes first. Each hop is first relaxed halfway along, in up to 5 of the roomiest ways past the atoms in between. Only hops that may bear on a barrier, and a few more, get a band, by one of those ways. Another way gets one only if its middle lies below that band's top, so a lower way can be missed. A band starts with 5 to 9 images between its ends, and has springs of 1 eV/Å² and the improved tangent. FIRE moves it to 0.3 eV/Å or for 25 steps, and then, with its top image climbing and looser limits for the others, to 0.04 eV/Å or for 80 steps. A band that passes a resting place is split there. A top image that hasn't settled is then moved on its own, by BFGS. A hop is given up if its ends relax to other places, if over 0.12 eV/Å is left on its top image, or if an atom jumps over 2.2 Å between images. In a larger cell BFGS relaxes each form and saddle to 0.01 eV/Å or for 110 steps, with a saddle kept from moving along its unstable mode, or along its band if none is found. It counts as lost there if its fastest atom's distance to one of its 4 nearest neighbours changes by over 0.3 Å. Any band still running 120 minutes into the search is stopped, and so is any relaxation at 180 minutes.", "Fixed settings of the denser bands in PET-MAD: up to 12 hops that still have no saddle, and may decide the easiest path or the barrier that was asked for, get such bands from two starts, and keep the lower. Those have 7 to 35 images between their ends, whatever number the run has set, and springs of 5 eV/Å². FIRE moves them whole for up to 250 steps, and only then do their top images climb, by BFGS. They are given up 220 minutes into the search, and in this potential the search's other two limits on time are 180 minutes longer than usual.", "Fixed settings of DFT's correction of a hop: it takes up to 10 quasi-Newton steps, which start from the potential's force constants and move no atom over 0.2 Å. They end once the next is predicted to change the energy by under 0.02 eV, or 0.06 after the last that is allowed, and that change is added. A saddle whose first forces reach 0.15 eV/Å (rms) is also tested by a step off it, if any step is left.", "The values leave out spin–orbit coupling.", "The remaining notes are on the crystal's structure and ground state.", "In a wide-gap oxide of Ti, V, Nb, Ta, Mo or W, the gap in r²SCAN is typically 0 to 15% below the measured edge of absorption, by our tests."], "caution": "Some of these results are doubtful; see the notes after them.", "values": {"barrier_eV": 3.97, "path_crosses_the_crystal": "along b", "hops_calculated_in_DFT": [{"between": "two like interstitial sites", "atoms_move_in_step": false, "atoms_move_by_Å": [4.0, 2.39], "saddle_above_the_lowest_form_eV": 3.97}], "neighbours_of_the_ion_that_moves_farthest": {"at_the_limiting_saddle": "4 O at 2.03 to 2.35 Å, 1 more O at 2.44 Å and 3 Ta at 2.86 to 3.03 Å", "nearest_other_atom_there": "Ca at 2.83 Å", "nearest_O_there_had_they_not_moved": "1.48 to 2.73 Å"}, "size_correction_in_the_barrier_eV": -0.02, "by_the_learned_potential_alone": {"barrier_eV": 3.75, "energies_along_the_limiting_hop_without_size_correction_eV": [0.0, 0.28, 0.82, 1.02, 0.92, 1.78, 3.13, 3.77, 2.87, 1.31, 0.42, 0.01], "limiting_hop_bows_by_Å": 0.3}}, "structure": {"cell": {"a": 11.095, "b": 7.505, "c": 5.362}, "sites": [["Ca", "4c", 0.0418, 0.25, 0.0417], ["Ta", "8d", 0.1412, 0.5056, 0.5378], ["O", "4c", 0.1448, 0.25, 0.4479], ["O", "4c", 0.378, 0.25, 0.1629], ["O", "8d", 0.024, 0.5406, 0.2711], ["O", "8d", 0.2123, 0.061, 0.8702]], "relaxed_in": "r²SCAN", "starting_structure": "a measured one from the Crystallography Open Database"}, "ground_state": {"method": "r²SCAN", "program": "dft", "energy_above_hull_meV_per_atom": 0, "magnetic_order": "none"}, "notes_on_the_results": {"notes": ["As the potential relaxes it, without DFT, the interstitial is at (0.16, 0.75, 0.09), with 8 O at 2.28 to 2.54 Å, 6 Ta at 3.03 to 3.50 Å and 1 Ca at 2.85 Å.", "In the potential, and before any correction for the cell's size, the limiting hop has a resting place on the way, 2.84 eV below the saddle.", "On the potential's interstitial and saddle, r²SCAN found forces of 0.11 eV/Å (rms). Relaxing them in r²SCAN moved atoms by up to 0.03 Å. That took 1 step for the interstitial and 1 step for the saddle.", "Of 13 candidate hops, the potential has a finished band for 11. The search dropped 1 of the 13 beforehand, for lying over about 5 eV halfway or for sliding to another resting place. With no correction for the cell's size, it has the limiting hop's top at 3.77 eV. The lowest hops that this calculation left to the potential are one in which 2 atoms move together, by 4.40 and 2.39 Å, with its top at 4.52 eV; one in which 2 atoms move together, by 4.07 and 2.39 Å, at 5.21 eV; one in which 2 atoms move, but not in step, by 4.07 and 4.00 Å, at 6.69 eV. Those with no finished band include one in which 2 atoms move, by 5.17 and 2.39 Å, whose roughly relaxed middle lies at 4.63 eV (though its saddle is probably over 5.15).", "Joining hops into one network in all three directions takes 4.69 eV, by a calculation that rests partly on structures which only the potential relaxed.", "The potential's own barrier is rough, as any over 3 eV is, since a potential learns few cells that are so squeezed.", "In the supercell the potential has 3.77 eV for the saddle that limits its own easiest path, and on the same structures, with no atom moved, a second potential, PET-OMat, has 3.80 eV."]}, "run_times": {"this_property": ["The learned potential PET-MAD, relaxations and nudged elastic bands for an interstitial's hops, then single points of the smaller cell in PET-OMat (73 atoms, at least 11 paths, minima and saddles relaxed again with 289 atoms): 2.9 h on 16 vCPUs (AMD EPYC).", "The learned potential PET-MAD, finite-difference Hessian to precondition DFT's steps, 2 runs (73 atoms): 79 to 81 s each on 4 vCPUs (AMD EPYC).", "r²SCAN single point, 4 runs (73 atoms, 1 k-point, charged cell): 17 to 21 s each on 4 vCPUs (AMD EPYC), summing to 76 s.", "Together these used 46 vCPU-hours."]}}